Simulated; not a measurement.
{"step": "AlH3(N(CH3)3)* → AlH2(N(CH3)3)* + H*", "covered_by": "acac*, 2 in the cell, or 1.2 a nm²", "abbreviations": {"acac": "acetylacetonate, C5H7O2"}, "face": "NiAl(110)", "about": "Part of a network of reactions for the thermal atomic layer deposition of NiAl on itself. The slab was cut from the crystal at rev-vdW-DF2's lattice (a = 2.881 Å), and is 6.2 Å thick, with its lowest 50% of atoms held and Al and Ni outermost. In rev-vdW-DF2 it had the lowest surface energy of 8 endings of 5 low-index faces that aren't polar, each in its smallest cell, at chemical potentials midway between those of the film's equilibria with its two neighbouring solids. In rev-vdW-DF2's tests of this slab with Cl, CO and an adatom, a finer k-mesh than the energies' moved an energy of adsorption by up to 0.02 eV (1.2%), a wider cell (where the site was the same) by 0.01 eV (1.1%), and more held layers by 0.04 eV (2.9%), where the percentages are of those energies' mean size.", "method": "Plane-wave PAW DFT in our DFT code. rev-vdW-DF2 made the structures and vibrations, from starts that learned potentials proposed, and r²SCAN+rVV10, optB88-vdW and RPBE are single points on those structures. optB88-vdW is close kin to rev-vdW-DF2, so their agreement shows little. RPBE has no dispersion, so it binds large fragments too weakly, to the slab and to each other. A star marks what is adsorbed. Energies are electronic, with no zero-point energy unless they say so. PET-MAD ran with D3 dispersion. The slab is Al56Ni56, with its lowest 56 atoms held, in a cell of 1.64 nm² by 25 Å, with a dipole correction. Its k-mesh is 2×2 shifted for structures and 3×3 for energies, which are extrapolated from a Gaussian smearing of 0.2 eV. Each energy had a search for lower electronic states. rev-vdW-DF2's also tested for a magnet, and the other methods have spin only where it found one. In a bond or a structure the slab's atoms are marked (s) and the layer's (l), and z is from the slab's highest atom under the layer alone. Atoms count as bonded within 1.22 times the sum of their covalent radii plus 0.1 Å, and hollows of different stacking aren't told apart. Wavenumbers are with the slab held still, so by the reduced mass the stretch of a bond to one of its atoms is too low, by up to about half where that atom is much the lighter. The layer is held still too, so the stretch of a heavy atom's bond to one of its light atoms can be several times too low. The layer's copies are spectators, and whatever the equation names is added to them. Every structure has that same count, which stay whole on the slab but are arranged anew, and its energy is taken against the layer alone, as its own search arranged it, which needn't be the lowest way. What is added can squeeze the spectators into the rest of a small cell, which can cost more than on a wide face at this coverage. Only a metal atom that is added, bare or in a complex, may bond to spectators, and not if one of its ligands is their like. Any other bond to one counts as another species, and so as another step. Whether such a layer would form, or last at a process's temperature, isn't tested here. Each reactant and product is at its lowest found, in a cell of its own with the whole layer. But AlH3(N(CH3)3)* was sought by landing the free molecule, so a lower form may lie behind a barrier. A path may pass through such a form, and the values still count from the given one.", "the_layer_alone_in_rev-vdW-DF2": {"copies_by_their_bonds": {"O to 1 Al (×2)": 2}}, "search": "The learned potential PET-MAD began 18 scans and 40 guesses with the bonds half made, tried tops in 64 further arrangements of the spectators, and refined the lowest. DFT tried 3 of its lowest paths, and a lower one may exist. Moves between sites, of the spectators too, are taken to be faster than the step.", "known_errors": ["Against 15 barriers of small molecules on Ru, Rh, Ir and NiAl, derived from measurements (three are those of functionals that match molecular beams, one of them RPBE), the mean absolute error was 0.41 eV (46% of the mean size) in rev-vdW-DF2, 0.50 (55%) in r²SCAN+rVV10, 0.35 (39%) in optB88-vdW and 0.16 (18%) in RPBE. On average rev-vdW-DF2 put the 7 from the gas 0.56 eV (77%) too low, the 5 splittings on the surface 0.29 eV (31%) too low and the 3 recombinations 0.28 eV (22%) too high. In rev-vdW-DF2, 29 differences between them of over 0.2 eV (0.87 on average) were 58% off, and 86% had the right sign. So rev-vdW-DF2 missed our pass mark (0.2 eV and 25%, with differences under 50% off and 85% right in sign). RPBE met it. Trends between faces are barely tested. No measured case had a halogen, a precursor or a large ligand, or was on Mo or a silicide.", "In all 26 whole reactions that were checked against tabulated enthalpies (of metal halides, carbonyls and RuO₄), all four methods put the way from the gaseous precursor to the film too far uphill, by a mean 1.6 to 1.9 eV a molecule (47% to 57% of the mean size). Their spread doesn't show this error, and how it's shared among the steps is unknown.", "That check is of clean faces. Among spectators only two values were checked, water's binding among O on Ru and CO's barrier to burning among O on Rh (with 0.44 of a layer, against the measured 0.5), and the mean absolute error was 0.18 eV (20% of the mean size) in rev-vdW-DF2, 0.33 (37%) in r²SCAN+rVV10, 0.18 (21%) in optB88-vdW and 0.27 (30%) in RPBE. These are too few for a pass.", "A lower arrangement may exist. A fragment that is no step's reactant has seldom had such a start.", "Of 161 random states and tops on covered faces, a search twice as long from another seed found one lower by over 0.1 eV for 29 (18%), by 1.12 eV at most, and only a higher one for 25. It found one for 1 of the 2 that had none.", "In 14 random cases with no spin in the narrower cells, VASP's r²SCAN+rVV10 gave the saddles' heights over their two ends within 0.008 eV of this program's on average (1.0% of their mean size), and 0.04 eV at worst."], "outcome": "The top is a saddle that was converged on DFT's forces, with a negative curvature along its mode. DFT relaxations from its two sides gave the structures before and after it. Those could stop at 0.05 eV/Å, so either may be a shelf and no true minimum.", "top_above_the_reactants_eV": {"covered": {"rev-vdW-DF2": 0.08, "r²SCAN+rVV10": 0.02, "optB88-vdW": 0.12, "RPBE": 0.19, "range": "0.17 eV, 166% of their mean size (0.10 eV without RPBE)"}, "clean": {"rev-vdW-DF2": 0.1, "r²SCAN+rVV10": 0.09, "optB88-vdW": 0.12, "RPBE": 0.1}}, "top_above_the_free_molecule_eV": {"covered": {"rev-vdW-DF2": -1.82, "r²SCAN+rVV10": -2.18, "optB88-vdW": -1.73, "RPBE": -0.72, "range": "1.46 eV, 91% of their mean size (0.45 eV without RPBE)", "signs": "agree"}, "clean": {"rev-vdW-DF2": -1.85, "r²SCAN+rVV10": -2.26, "optB88-vdW": -1.71, "RPBE": -0.95}}, "rise_of_the_top_from_the_clean_face_eV": {"rev-vdW-DF2": 0.02, "r²SCAN+rVV10": 0.07, "optB88-vdW": -0.01, "RPBE": 0.23, "range": "0.24 eV, of values near zero (0.08 eV without RPBE)", "signs": "too near zero to tell"}, "entrance": "PET-MAD pressed the molecule through the layer onto the slab and lifted it off in several ways, and DFT relaxed only the highest point of the lowest one or two, with the height of its centre held and springs that keep its bonds from stretching far, which can raise it. A point whose layer then moved by over 0.8 Å is passed over, so the easiest way in may be lower. It lay 6.9 Å from the slab, and at -0.16 eV against the free molecule in rev-vdW-DF2. So no clear barrier over the gas was seen, but the potential may hide one further in. The layer moved by up to 0.5 Å in that relaxation, so a point further in may lie higher.", "rates": {"about": "By transition-state theory, at kT/h over the highest in free energy of the top and the two sides, with no tunnelling, diffusion or count of equivalent paths. Where two fragments meet, a constant is per site, and is to be multiplied by both coverages. The adsorbate's atoms vibrate harmonically on a rigid slab, with imaginary modes and those under 50 cm⁻¹ raised to that, which understates the entropy of what is loosely bound. They leave out the layer's own vibrations and the entropy of its arrangements. The products apart have no energy here, so no rise to them is counted.", "°C": [200, 300, 400], "forward": {"rev-vdW-DF2_zero_point_change_to_the_top_eV": -0.05, "rev-vdW-DF2_prefactor_over_the_top_at_300_°C_per_s": "7.7e+12", "log10_rate_constant_per_s": {"rev-vdW-DF2": [12.4, 12.6, 12.6], "r²SCAN+rVV10": [13.0, 13.1, 13.1], "optB88-vdW": [12.0, 12.2, 12.4], "RPBE": [11.3, 11.6, 11.8], "range": [1.7, 1.5, 1.3], "range_without_RPBE": [1.0, 0.9, 0.7]}}, "from_the_gas": {"about": "Of an ideal gas that is trapped at every collision, and then either leaves or takes this step, on 15 sites a nm². It assumes a free way to where the path begins, which may be a ready hole in the layer, so the real chance may be orders of magnitude lower.", "collisions_per_site_and_s_at_10_Pa": [8600.0, 7800.0, 7200.0], "log10_chance_per_collision_if_the_way_in_is_free": {"rev-vdW-DF2": [0.0, 0.0, 0.0], "r²SCAN+rVV10": [0.0, 0.0, 0.0], "optB88-vdW": [0.0, 0.0, 0.0], "RPBE": [0.0, 0.0, 0.0], "range": [0.0, 0.0, 0.0], "range_without_RPBE": [0.0, 0.0, 0.0]}}}, "in_rev-vdW-DF2": {"apart": {"AlH3(N(CH3)3)*": "Al to 2 Al and 2 Ni; H to 1 Ni (×2)"}, "along_the_path": {"before": {"eV_against_the_top_on_the_structures_mesh": -0.08, "parting_Al1–H17_Å": 1.86, "bonded": "Al to 2 Al and 2 Ni; H to 1 Ni (×2)"}, "top": {"eV_against_the_top_on_the_structures_mesh": 0.0, "parting_Al1–H17_Å": 2.43, "bonded": "Al to 2 Al and 2 Ni; H to 1 Ni (×2)"}, "after": {"eV_against_the_top_on_the_structures_mesh": -0.16, "parting_Al1–H17_Å": 3.1, "bonded": "Al to 2 Al and 2 Ni; H to 1 Ni; H to 2 Ni"}}, "at_the_top": {"bonds_to_the_slab_Å": {"Al1–Ni(s)": [2.4, 2.4], "Al1–Al(s)": [2.87, 3.0], "H15–Ni(s)": [1.57], "H17–Ni(s)": [1.55]}, "own_bonds_Å": {"Al1–N6": 2.12, "C2–N6": 1.49, "N6–C7": 1.48, "N6–C11": 1.48, "Al1–H15": 1.85, "Al1–H16": 1.61}, "bader_charge_e": 0.38, "bader_charges_e": {"Al1": 1.99, "C2": 0.28, "N6": -1.12, "C7": 0.28, "C11": 0.27}, "work_function_eV": {"the_layer_alone": 3.7, "with_it": 3.1}, "wavenumbers_cm-1": "372i 51 61 64 123 151 166 238 252 264 292 319 333 341 365 418 424 488 540 708 806 913 980 983 1032 1082 1085 1210 1218 1229 1384 1388 1420 1422 1427 1437 1449 1452 1461 1569 1630 1776 2902 2921 2926 2985 3005 3008 3017 3041 3045", "to_the_nearest_spectators_Å": ["H16–H(l) 2.15", "H8–H(l) 2.30"], "structure_Å": "Al1 0.00 0.00 1.74; C2 1.41 -0.16 4.26; H3 0.66 0.60 4.51; H4 1.75 -0.67 5.17; H5 2.27 0.33 3.77; N6 0.82 -1.14 3.32; C7 -0.33 -1.82 3.96; H8 -0.73 -2.58 3.27; H9 -0.01 -2.31 4.90; H10 -1.12 -1.08 4.17; C11 1.85 -2.16 3.00; H12 1.43 -2.93 2.34; H13 2.70 -1.69 2.49; H14 2.20 -2.64 3.94; H15 1.55 0.95 1.40; H16 -0.82 0.88 2.80; H17 -1.54 -1.74 0.99; Al(s) -1.15 1.70 -0.28; Al(s) 1.30 -1.76 -0.32; Ni(s) 1.28 0.78 -0.14; Ni(s) -1.07 -0.90 -0.22; H(l) -2.70 1.71 3.45; H(l) -2.60 -3.67 4.01"}}, "notes": ["Some of the clean face's values are from a cell of another width."], "run_times": ["a search for a fragment's layers with the learned potential PET-MAD (224 atoms): 5,037 s on 16 vCPUs (AMD EPYC).", "anneals by molecular dynamics, and relaxations with a learned potential, and not DFT (140 atoms): 104 s on one shared H100.", "relaxations with a learned potential, and not DFT (140 atoms): 3 s on one shared H100.", "rev-vdW-DF2 relaxation of a slab in our DFT code, 4 runs (140 atoms): 258 to 524 s each on 16 vCPUs (AMD EPYC).", "rev-vdW-DF2 single point on a slab in our DFT code, with a search for lower electronic states, 4 runs (140 to 157 atoms): 86 to 856 s each on 16 vCPUs (AMD EPYC, Intel Xeon).", "a search for a fragment's poses with the learned potential PET-MAD (129 atoms): 1,494 s on 16 vCPUs (Intel Xeon).", "a search for a step's saddles with the learned potential PET-MAD, 2 runs (129 to 157 atoms): 908 to 1,243 s each on 16 vCPUs (AMD EPYC).", "a search for a fragment's poses among spectators with the learned potential PET-MAD (157 atoms): 2,701 s on 16 vCPUs (Intel Xeon).", "rev-vdW-DF2 search for a saddle and its ends in our DFT code, with the learned potential PET-MAD choosing the steps (157 atoms): 4,149 s on 16 vCPUs (Intel Xeon).", "r²SCAN+rVV10 single point on a slab in our DFT code, with a search for lower electronic states, 2 runs (140 to 157 atoms): 644 to 670 s each on 16 vCPUs (Intel Xeon).", "optB88-vdW single point on a slab in our DFT code, with a search for lower electronic states, 2 runs (140 to 157 atoms): 74 to 181 s each on 16 vCPUs (AMD EPYC, Intel Xeon).", "RPBE single point on a slab in our DFT code, with a search for lower electronic states, 2 runs (140 to 157 atoms): 121 to 294 s each on 16 vCPUs (Intel Xeon).", "rev-vdW-DF2 force constants of an adsorbate by finite differences in our DFT code, 3 runs (157 atoms): 1,411 to 2,403 s each on 16 vCPUs (AMD EPYC, Intel Xeon)."]}